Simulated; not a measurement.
{"formula": "Y2Rh5CuSi2", "space_group": "P4/mbm", "property": "Bader charges", "method": {"name": "r²SCAN, with Bader's analysis of the density", "program": "our DFT code", "known_error": "In our tests on over 100 crystals, our DFT code's and VASP's mean charges of an element differed by 0.01 e in the median, and by about 0.3 e at most, in perchlorates, where our DFT code's match a calculation with all the electrons."}, "notes": ["Sites are numbered by element in the order of the structure's list, and are given only where an element's atoms differ by 0.05 e or more.", "A Bader charge is not an oxidation state: in a salt it's usually smaller, and in an alloy it also counts how the atoms share the space.", "Our own script averages the atoms' charges, and gives any maximum of the density on a bond between two like atoms of a non-metal or metalloid to those atoms.", "Electrons between the atoms, as in an electride, count as an atom's unless the density has a maximum there."], "values": {"mean_charges_e": {"Y": 1.72, "Rh": -0.92, "Cu": 0.02, "Si": 0.58}, "charges_of_unlike_sites_e": {"Rh1": -1.07, "Rh2": -0.89}, "mean_basin_volumes_Å3": {"Y": 13.6, "Rh": 19.1, "Cu": 13.7, "Si": 10.7}}, "structure": {"cell": {"a": 9.663, "c": 3.385}, "sites": [["Y", "4g", 0.1737, 0.6737, 0], ["Rh", "2c", 0, 0.5, 0.5], ["Rh", "8j", 0.0676, 0.2093, 0.5], ["Cu", "2a", 0, 0, 0], ["Si", "4g", 0.3736, 0.8736, 0]], "relaxed_in": "r²SCAN", "starting_structure": "a calculated one from the Alexandria database"}, "ground_state": {"method": "r²SCAN", "program": "our DFT code", "energy_above_hull_meV_per_atom": 60, "magnetic_order": "none"}, "run_times": {"this_property": ["Our DFT code, r²SCAN single point with Bader charges (20 atoms, 288 k-points): 58 s on 16 vCPUs (Intel Xeon)."]}}